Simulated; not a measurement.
{"formula": "AuZrTe2", "space_group": "Amm2", "property": "relaxed structure and formation energy", "method": {"name": "r²SCAN+rVV10", "program": "dft"}, "notes": ["A learned potential took the relaxation's first steps, and DFT finished it. No distortion of lower symmetry was looked for, except any that an order of spins or orbitals brings, so the crystal may be unstable against one.", "The values with spin–orbit coupling rest on a further run, with no atom moved. All the others leave it out.", "The hull is built from a list of measured and predicted phases of these elements, in the same method. Most of those were relaxed by a learned potential and then loosely by DFT, which in a few left the potential's cell as it was.", "In our tests the cohesive energies of 22 transition metals missed by 0.4 eV per atom on average, and a compound carries its elements' errors in proportion.", "The states at the Fermi level are averaged over about 0.1 eV.", "A label such as Te1 counts that element's sites, in the structure's order.", "The formation energy is relative to fcc Au, ω-Zr (lower in r²SCAN+rVV10 than its usual form) and trigonal Te.", "Our list of phases has no other structure of this formula, so none was compared."], "structure": {"cell": {"a": 4.083, "b": 3.96, "c": 12.057}, "sites": [["Au", "2a", 0, 0, 0], ["Zr", "2b", 0.5, 0, 0.1693], ["Te", "2a", 0, 0, 0.76], ["Te", "2b", 0.5, 0, 0.4848]], "relaxed_in": "r²SCAN+rVV10", "before_relaxation": {"source": "a calculated one from the Alexandria database", "space_group": "Amm2", "cell": {"a": 4.137, "b": 3.975, "c": 12.19}, "sites": [["Au", "2a", 0, 0, 0], ["Zr", "2b", 0.5, 0, 0.1702], ["Te", "2a", 0, 0, 0.7605], ["Te", "2b", 0.5, 0, 0.4869]]}}, "values": {"formation_energy_eV_per_atom": -0.705, "energy_above_hull_meV_per_atom": 88, "cohesive_energy_eV_per_atom": 4.41, "band_gap_eV": 0.0, "states_at_fermi_level_per_eV_per_atom": 0.31, "unenhanced_sommerfeld_coefficient_mJ_per_K2_per_mol_of_atoms": 0.73, "density_g_per_cm3": 9.26, "volume_Å3_per_atom": 24.36, "magnetic_order": "none", "formation_energy_with_spin_orbit_eV_per_atom": -0.697, "band_gap_with_spin_orbit_eV": 0.0, "states_at_fermi_level_with_spin_orbit_per_eV_per_atom": 0.32, "dimensions_of_bonding": 3, "is_polar": true, "nearest_neighbours_Å": {"Au–Te": 2.85, "Au–Zr": 2.89}, "neighbours": {"Au": "5 Te (4 at 2.85 and 1 at 2.89 Å) and 2 Zr at 2.89 Å", "Zr": "2 Au at 2.89 Å and 7 Te (2 at 2.98, 4 at 3.05 and 1 at 3.80 Å)", "Te1": "1 Au at 2.89 Å and 4 Zr at 3.05 Å", "Te2": "4 Au at 2.85 Å and 3 Zr (2 at 2.98 and 1 at 3.80 Å)"}, "shortest_distances_of_other_pairs_Å": {"Au–Au": 3.96, "Zr–Zr": 3.96}, "lowest_mixture_of_other_formulas": [{"formula": "ZrTe2", "space_group": "P-3m1", "share_of_atoms": 0.75, "formation_energy_eV_per_atom": -1.057, "structure_is_from": "the Materials Project"}, {"formula": "Au", "share_of_atoms": 0.25}], "energy_above_that_mixture_meV_per_atom": 88}, "notes_on_the_results": {"notes": ["Through its 5 Te, Au shares edges with 4 Au and 6 Zr, and corners with 4 Au (Au–Te–Au 173°) and 4 Zr. Through its 7 Te, Zr shares faces with 2 Zr, edges with 6 Au and 2 Zr, and corners with 4 Au and 8 Zr.", "No lower state came from starting with parallel spins."], "on_the_method": {"known_error": "On compounds with a large volume per atom in our tests, it missed measured formation enthalpies by 0.06 eV per atom and volumes by 1.7% on average. Its competing phases and elements may have used any of our builds. Put on one zero, their energies agreed within 0.13 meV per atom in nine of ten, but about one magnetic run in fifty ended in another state."}}, "run_times": {"relaxation_and_ground_state": ["The learned potential PET-MAD, first guess at the structure, which DFT may not use (4 atoms): 15 s on 4 vCPUs (AMD EPYC).", "r²SCAN+rVV10 single point, 4 runs (4 atoms): from 7 s (324 k-points, light settings) to 14 s (324 k-points, spin-polarised, light settings) on 4 vCPUs (AMD EPYC), summing to 45 s.", "r²SCAN+rVV10 relaxation (4 atoms, 400 k-points, 6 steps): 19 s on 4 vCPUs (AMD EPYC).", "r²SCAN+rVV10 relaxation (4 atoms, 2,112 k-points, 7 steps): 27 s on 16 vCPUs (AMD EPYC).", "r²SCAN+rVV10 single point with band energies (4 atoms, 480 k-points, bands at 358 k-points): 8 s on 16 vCPUs (AMD EPYC).", "r²SCAN+rVV10 single point with density of states (4 atoms, 1,500 k-points): 9 s on 16 vCPUs (AMD EPYC).", "r²SCAN+rVV10+SOC single point with density of states (4 atoms, 1,500 k-points): 31 s on 16 vCPUs (AMD EPYC).", "Together these used 25 vCPU-minutes."]}}